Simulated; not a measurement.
{"step": "SiH2Cl2* → SiHCl2* + H*", "covered_by": "F*, 18 in the cell, or 14.5 a nm²", "face": "tetragonal WSi₂(112)", "about": "Part of a network of reactions for the thermal atomic layer deposition of WSi2 on itself. The slab was cut from the crystal at rev-vdW-DF2's lattice (a = 3.226, c = 7.858 Å), and is 8.4 Å thick, with its lowest 57% of atoms held and Si outermost. In rev-vdW-DF2 it had the lowest surface energy of 19 endings of 9 low-index faces that aren't polar, each in its smallest cell, at chemical potentials midway between those of the film's equilibria with its two neighbouring solids. In rev-vdW-DF2's tests of this slab with Cl, CO and an adatom, a finer k-mesh than the energies' moved an energy of adsorption by up to 0.005 eV (0.3%), a wider cell (where the site was the same) by 0.04 eV (2.4%), and more held layers by 0.09 eV (5.5%), where the percentages are of those energies' mean size. Its outer atoms shift off their symmetric places, in patterns that lie within 0.02 eV a cell of one another. The film is taken to be this form of the crystal, though it may grow in another, or be amorphous.", "method": "Plane-wave PAW DFT in our DFT code. rev-vdW-DF2 made the structures and vibrations, from starts that learned potentials proposed, and r²SCAN+rVV10, optB88-vdW and RPBE are single points on those structures. optB88-vdW is close kin to rev-vdW-DF2, so their agreement shows little. RPBE has no dispersion, so it binds large fragments too weakly, to the slab and to each other. A star marks what is adsorbed. Energies are electronic, with no zero-point energy unless they say so. PET-MAD ran with D3 dispersion. The slab is W24Si60, with its lowest 48 atoms held, in a cell of 1.24 nm² by 25 Å, with a dipole correction. Its k-mesh is 2×2 shifted for structures and 3×3 for energies, which are extrapolated from a Gaussian smearing of 0.2 eV. Each energy had a search for lower electronic states. rev-vdW-DF2's also tested for a magnet, and the other methods have spin only where it found one. In a bond or a structure the slab's atoms are marked (s) and the layer's (l), and z is from the slab's highest atom under the layer alone. Atoms count as bonded within 1.22 times the sum of their covalent radii plus 0.1 Å, and hollows of different stacking aren't told apart. Wavenumbers are with the slab held still, so by the reduced mass the stretch of a bond to one of its atoms is too low, by up to about half where that atom is much the lighter. The layer is held still too, so the stretch of a heavy atom's bond to one of its light atoms can be several times too low. The layer's copies are spectators, and whatever the equation names is added to them. Every structure has that same count, which stay whole on the slab but are arranged anew, and its energy is taken against the layer alone, as its own search arranged it, which needn't be the lowest way. What is added can squeeze the spectators into the rest of a small cell, which can cost more than on a wide face at this coverage. Only a metal atom that is added, bare or in a complex, may bond to spectators, and not if one of its ligands is their like. Any other bond to one counts as another species, and so as another step. Whether such a layer would form, or last at a process's temperature, isn't tested here. Each reactant and product is at its lowest found, in a cell of its own with the whole layer. But SiH2Cl2* was sought by landing the free molecule, so a lower form may lie behind a barrier. A path may pass through such a form, and the values still count from the given one.", "the_layer_alone_in_rev-vdW-DF2": {"copies_by_their_bonds": {"F to 1 Si": 12, "F to 1 Si and 1 W": 4, "F to 2 Si": 2}, "it_rebuilds_the_face": "It moves atoms of the slab by up to about 1.5 Å."}, "search": "The learned potential PET-MAD began 18 scans and 40 guesses with the bonds half made, tried tops in 112 further arrangements of the spectators, and refined the lowest. DFT tried 1 of its lowest paths, and a lower one may exist. Moves between sites, of the spectators too, are taken to be faster than the step.", "known_errors": ["Against 15 barriers of small molecules on Ru, Rh, Ir and NiAl, derived from measurements (three are those of functionals that match molecular beams, one of them RPBE), the mean absolute error was 0.41 eV (46% of the mean size) in rev-vdW-DF2, 0.50 (55%) in r²SCAN+rVV10, 0.35 (39%) in optB88-vdW and 0.16 (18%) in RPBE. On average rev-vdW-DF2 put the 7 from the gas 0.56 eV (77%) too low, the 5 splittings on the surface 0.29 eV (31%) too low and the 3 recombinations 0.28 eV (22%) too high. In rev-vdW-DF2, 29 differences between them of over 0.2 eV (0.87 on average) were 58% off, and 86% had the right sign. So rev-vdW-DF2 missed our pass mark (0.2 eV and 25%, with differences under 50% off and 85% right in sign). RPBE met it. Trends between faces are barely tested. No measured case had a halogen, a precursor or a large ligand, or was on Mo or a silicide.", "That check is of clean faces. Among spectators only two values were checked, water's binding among O on Ru and CO's barrier to burning among O on Rh (with 0.44 of a layer, against the measured 0.5), and the mean absolute error was 0.18 eV (20% of the mean size) in rev-vdW-DF2, 0.33 (37%) in r²SCAN+rVV10, 0.18 (21%) in optB88-vdW and 0.27 (30%) in RPBE. These are too few for a pass.", "A lower arrangement may exist. A fragment that is no step's reactant has seldom had such a start.", "Of 161 random states and tops on covered faces, a search twice as long from another seed found one lower by over 0.1 eV for 29 (18%), by 1.12 eV at most, and only a higher one for 25. It found one for 1 of the 2 that had none.", "In 14 random cases with no spin in the narrower cells, VASP's r²SCAN+rVV10 gave the saddles' heights over their two ends within 0.008 eV of this program's on average (1.0% of their mean size), and 0.04 eV at worst."], "outcome": "The top is a saddle that was converged on DFT's forces, with a negative curvature along its mode. DFT relaxations from its two sides gave the structures before and after it. Those could stop at 0.05 eV/Å, so either may be a shelf and no true minimum.", "top_above_the_reactants_eV": {"covered": {"rev-vdW-DF2": 1.35, "r²SCAN+rVV10": 1.02, "optB88-vdW": 1.49, "RPBE": 1.99, "range": "0.97 eV, 66% of their mean size (0.47 eV without RPBE)"}, "clean": {"rev-vdW-DF2": 0.25, "r²SCAN+rVV10": 0.3, "optB88-vdW": 0.33, "RPBE": 0.31}}, "top_above_the_free_molecule_eV": {"covered": {"rev-vdW-DF2": 1.02, "r²SCAN+rVV10": 0.63, "optB88-vdW": 1.01, "RPBE": 2.24, "range": "1.61 eV, 131% of their mean size (0.39 eV without RPBE)", "signs": "agree"}, "clean": {"rev-vdW-DF2": -0.13, "r²SCAN+rVV10": -0.09, "optB88-vdW": -0.13, "RPBE": 0.49}}, "top_above_the_products_eV": {"covered": {"rev-vdW-DF2": 1.34, "r²SCAN+rVV10": 1.28, "optB88-vdW": 1.33, "RPBE": 1.29, "range": "0.06 eV, 5% of their mean size (0.06 eV without RPBE)"}, "clean": {"rev-vdW-DF2": 1.5, "r²SCAN+rVV10": 1.72, "optB88-vdW": 1.56, "RPBE": 1.53}}, "reaction_energy_eV": {"covered": {"rev-vdW-DF2": 0.01, "r²SCAN+rVV10": -0.26, "optB88-vdW": 0.15, "RPBE": 0.71, "range": "0.97 eV, 343% of their mean size (0.41 eV without RPBE)", "signs": "differ"}, "clean": {"rev-vdW-DF2": -1.25, "r²SCAN+rVV10": -1.42, "optB88-vdW": -1.23, "RPBE": -1.22}}, "rise_of_the_top_from_the_clean_face_eV": {"rev-vdW-DF2": 1.15, "r²SCAN+rVV10": 0.72, "optB88-vdW": 1.14, "RPBE": 1.75, "range": "1.03 eV, 87% of their mean size (0.43 eV without RPBE)", "signs": "agree"}, "rates": {"about": "By transition-state theory, at kT/h over the highest in free energy of the top and the two sides, with no tunnelling, diffusion or count of equivalent paths. Where two fragments meet, a constant is per site, and is to be multiplied by both coverages. The adsorbate's atoms vibrate harmonically on a rigid slab, with imaginary modes and those under 50 cm⁻¹ raised to that, which understates the entropy of what is loosely bound. They leave out the layer's own vibrations and the entropy of its arrangements.", "°C": [200, 300, 400], "forward": {"rev-vdW-DF2_zero_point_change_to_the_top_eV": -0.07, "rev-vdW-DF2_prefactor_over_the_top_at_300_°C_per_s": "6.8e+11", "log10_rate_constant_per_s": {"rev-vdW-DF2": [-1.9, 0.5, 2.2], "r²SCAN+rVV10": [1.7, 3.5, 4.7], "optB88-vdW": [-3.3, -0.6, 1.2], "RPBE": [-8.7, -5.1, -2.5], "range": [10.4, 8.6, 7.2], "range_without_RPBE": [5.0, 4.1, 3.5]}}, "backward": {"rev-vdW-DF2_zero_point_change_to_the_top_eV": -0.06, "rev-vdW-DF2_prefactor_over_the_top_at_300_°C_per_s": "1.2e+13", "log10_rate_constant_per_s": {"rev-vdW-DF2": [-0.7, 1.8, 3.5], "r²SCAN+rVV10": [0.0, 2.3, 4.0], "optB88-vdW": [-0.6, 1.8, 3.6], "RPBE": [-0.1, 2.3, 3.9], "range": [0.7, 0.5, 0.5], "range_without_RPBE": [0.7, 0.5, 0.5]}}, "from_the_gas": {"about": "Of an ideal gas that is trapped at every collision, and then either leaves or takes this step, on 15 sites a nm². It assumes a free way to where the path begins, which may be a ready hole in the layer, so the real chance may be orders of magnitude lower.", "collisions_per_site_and_s_at_10_Pa": [8000.0, 7300.0, 6700.0], "log10_chance_per_collision_if_the_way_in_is_free": {"rev-vdW-DF2": [-14.8, -12.8, -11.3], "r²SCAN+rVV10": [-10.7, -9.4, -8.4], "optB88-vdW": [-14.7, -12.7, -11.3], "RPBE": [-27.8, -23.5, -20.5], "range": [17.1, 14.1, 12.1], "range_without_RPBE": [4.1, 3.4, 2.9]}}}, "in_rev-vdW-DF2": {"apart": {"SiH2Cl2*": "it lies clear of the slab", "SiHCl2*": "Si to 1 Si", "H*": "H to 1 Si and 1 W"}, "along_the_path": {"before": {"eV_against_the_top_on_the_structures_mesh": -1.33, "parting_Si2–H3_Å": 1.5, "bonded": "no bond to the slab"}, "top": {"eV_against_the_top_on_the_structures_mesh": 0.0, "parting_Si2–H3_Å": 2.03, "bonded": "Si to 1 Si; H to 1 Si"}, "after": {"eV_against_the_top_on_the_structures_mesh": -0.71, "parting_Si2–H3_Å": 3.01, "bonded": "Si to 1 Si; H to 2 Si"}}, "at_the_top": {"bonds_to_the_slab_Å": {"Si2–Si(s)": [2.74], "H3–Si(s)": [1.59]}, "own_bonds_Å": {"Cl1–Si2": 2.04, "Si2–H4": 1.48, "Si2–Cl5": 2.04}, "bader_charge_e": -0.25, "bader_charges_e": {"Cl1": -0.69, "Si2": 2.27, "H3": -0.59, "H4": -0.57, "Cl5": -0.68}, "work_function_eV": {"the_layer_alone": 6.52, "with_it": 6.25}, "wavenumbers_cm-1": "783i 32 66 77 101 120 197 205 505 569 665 735 775 1695 2188", "to_the_nearest_spectators_Å": ["H4–F(l) 2.52", "Si2–F(l) 2.93", "Cl1–F(l) 2.96"], "structure_Å": "Cl1 0.00 0.00 2.35; Si2 -0.24 1.89 1.62; H3 0.72 2.75 0.06; H4 -1.67 2.29 1.64; Cl5 0.84 3.11 2.85; Si(s) 0.05 1.90 -1.10; F(l) -3.82 1.42 0.68; F(l) -0.61 4.62 0.62; F(l) 0.16 -1.09 -0.39"}}, "notes": ["In RPBE the reactant lies above the free molecule at this structure, so barriers and rates from that state mean little there."], "doubts": ["Some of these results are doubtful; see the notes after them."], "notes_on_the_results": {"doubts": ["SiH2Cl2*, with the layer, moves an atom of the slab by about 1.98 Å, so it doesn't simply lie on the face as that was cut.", "SiHCl2*, with the layer, moves an atom of the slab by about 1.49 Å, so it doesn't simply lie on the face as that was cut.", "In rev-vdW-DF2 1 of 5 starts of SiHCl2* on the clean face didn't stay as they were. The lowest of those became SiCl2* + H*, 0.32 eV below the given state, which may be short-lived.", "H*, with the layer, moves an atom of the slab by about 1.73 Å, so it doesn't simply lie on the face as that was cut.", "The top, with the layer, moves an atom of the slab by about 1.29 Å, so it doesn't simply lie on the face as that was cut.", "The top is taken against the reactant's rearranged layer too."]}, "run_times": ["a search for a fragment's layers with the learned potential PET-MAD (113 atoms): 4,293 s on 16 vCPUs (AMD EPYC).", "anneals by molecular dynamics, and relaxations with a learned potential, and not DFT (102 atoms): 101 s on one shared H100.", "relaxations with a learned potential, and not DFT (102 atoms): 2 s on one shared H100.", "rev-vdW-DF2 relaxation of a slab in our DFT code, 5 runs (102 atoms): 96 to 160 s each on 16 vCPUs (AMD EPYC, Intel Xeon).", "rev-vdW-DF2 single point on a slab in our DFT code, with a search for lower electronic states, 5 runs (102 to 107 atoms): 17 to 266 s each on 16 vCPUs (AMD EPYC).", "a search for a fragment's poses with the learned potential PET-MAD (89 atoms): 483 s on 16 vCPUs (AMD EPYC).", "a search for a step's saddles with the learned potential PET-MAD, 2 runs (89 to 107 atoms): 597 to 2,172 s each on 16 vCPUs (AMD EPYC, Intel Xeon).", "a search for a fragment's poses among spectators with the learned potential PET-MAD (107 atoms): 1,395 s on 16 vCPUs (Intel Xeon).", "rev-vdW-DF2 search for a saddle and its ends in our DFT code, with the learned potential PET-MAD choosing the steps (107 atoms): 986 s on 16 vCPUs (Intel Xeon).", "r²SCAN+rVV10 single point on a slab in our DFT code, with a search for lower electronic states, 3 runs (102 to 107 atoms): 112 to 190 s each on 16 vCPUs (AMD EPYC, Intel Xeon).", "optB88-vdW single point on a slab in our DFT code, with a search for lower electronic states, 3 runs (102 to 107 atoms): 42 to 65 s each on 16 vCPUs (AMD EPYC).", "RPBE single point on a slab in our DFT code, with a search for lower electronic states, 3 runs (102 to 107 atoms): 36 to 52 s each on 16 vCPUs (AMD EPYC, Intel Xeon).", "rev-vdW-DF2 force constants of an adsorbate by finite differences in our DFT code (107 atoms): 347 s on 16 vCPUs (AMD EPYC)."]}